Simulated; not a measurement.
{"formula": "CrF5", "space_group": "Pnma", "property": "Bader charges", "method": {"name": "r²SCAN+U+rVV10 (U = 1 eV on Cr), with Bader's analysis of the density", "program": "our DFT code", "known_error": "In our tests on over 100 crystals, our DFT code's and VASP's mean charges of an element differed by 0.01 e in the median, and by about 0.3 e at most, in perchlorates, where our DFT code's match a calculation with all the electrons."}, "notes": ["Sites are numbered by element in the order of the structure's list, and are given only where an element's atoms differ by 0.05 e or more.", "A Bader charge is not an oxidation state: in a salt it's usually smaller, and in an alloy it also counts how the atoms share the space.", "Our own script averages the atoms' charges, and gives any maximum of the density on a bond between two like atoms of a non-metal or metalloid to those atoms.", "The remaining notes are on the crystal's structure and ground state.", "In our tests on five chlorides and bromides, the gap in r²SCAN with a U was up to 1.5 eV too narrow. We have tested no fluoride, whose gap may be several eV too narrow.", "r²SCAN+U+rVV10 can choose the wrong magnetic order, or give one to a crystal that really has none."], "caution": "The crystal's structure or ground state is in some doubt; see the notes after the results.", "values": {"mean_charges_e": {"Cr": 2.48, "F": -0.5}, "charges_of_unlike_sites_e": {"F1": -0.66, "F2": -0.46, "F3": -0.46, "F4": -0.45}, "mean_basin_volumes_Å3": {"Cr": 5.9, "F": 14.7}}, "structure": {"cell": {"a": 5.31, "b": 7.984, "c": 7.598}, "sites": [["Cr", "4c", 0.2636, 0.25, 0.077], ["F", "4c", 0.0854, 0.25, 0.3012], ["F", "4c", 0.4272, 0.25, 0.8843], ["F", "4c", 0.4816, 0.25, 0.53], ["F", "8d", 0.2242, 0.5401, 0.614]], "relaxed_in": "r²SCAN+U+rVV10 (U = 1 eV on Cr)", "starting_structure": "a guess, made by putting other elements into another crystal's structure, and relaxing or resizing it with learned potentials"}, "ground_state": {"method": "r²SCAN+U+rVV10", "program": "our DFT code", "energy_above_hull_meV_per_atom": 15, "magnetic_order": "antiferromagnetic", "kind_of_order_is_decided_in_this_method": false}, "notes_on_the_results": {"notes": ["The remaining notes are on the crystal's structure and ground state.", "The crystal lies 15 meV per atom above another structure of this formula, one from the Materials Project in space group Pbcm.", "The magnetic order is undecided, since the lowest states are too close to rank with confidence.", "The gap depends on the order: in r²SCAN+U+rVV10 and on the same k-points, another state, with a net moment of 0.5 μB per formula unit, has a gap that is 0.07 eV narrower."]}, "run_times": {"this_property": ["Our DFT code, r²SCAN+U+rVV10 single point with Bader charges (24 atoms, 128 k-points, spin-polarised): 77 s on 16 vCPUs (Intel Xeon)."]}}